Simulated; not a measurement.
{"material": "monolayer phosphorene on Ir(111)", "family": "contacts to monolayer semiconductors", "design": {"channel": "phosphorene", "contact": "Ir", "face": null}, "system": "monolayer phosphorene on Ir(111)", "channel": "phosphorene", "contact": "Ir", "contact_structure": "fcc", "contact_face": "(111)", "method": "One unstrained sheet on a slab of the contact, relaxed in r²SCAN+rVV10 by our DFT code, with 0.1 eV of Gaussian smearing, from a structure that the learned potential PET-MAD had chosen and relaxed. The free sheet's HSE06 band edges, with spin–orbit shifts from r²SCAN in VASP, are placed by the electrostatic potential at the sheet's innermost atoms. The values are the cells' weighted mean.", "check_against_measurements": {"summary": "Against published spectra of 18 monolayers on clean conductors (such as those of Bruix et al.), hole barriers were 0.20 eV off (root mean square, and 0.64 at worst), and the change from one channel to another 0.13 eV off, while three monolayer transistors' electron barriers (Xing et al. and Liu et al.) were 0.16 to 0.63 eV under the calculated ones. The change from one contact to another is much less sure: in those spectra it was 0.23 eV off, no better than predicting no change (0.20), and in devices, mostly of thicker flakes that were calculated as one sheet, it was 0.34 eV off against 0.42, a gain that rests on one laboratory's series, with only 5 of 14 large calculated changes measured at half their size or more. One more measured contact gave no result, as its relaxation didn't settle. A later comparison, with one spectrum each of MoSSe, WSSe, PtTe₂, phosphorene, arsenene and PbI₂ (such as that of Sakano et al.), was worse: their hole barriers were 0.38 eV off (0.73 for phosphorene), and a change of channel 0.41 eV, against 0.73 for predicting none. Beyond those, only the dichalcogenides of Mo and W, PtSe₂, InSe and GaSe were compared. The other properties, the metallic compounds and most of the other contacts weren't.", "properties": {"electron barrier": {"bar": "missed, with an error of 0.23 eV in a change of contact in spectra, against 0.20 for predicting no change, though it met the bar in devices and, over all the spectra, for a change of channel", "least_change_taken_as_resolved": "0.45 eV"}, "hole barrier": {"bar": "missed, with an error of 0.23 eV in a change of contact in spectra, against 0.20 for predicting no change, though it met the bar in devices and, over all the spectra, for a change of channel", "least_change_taken_as_resolved": "0.45 eV"}}, "failed": {"a barrier's change between two contacts, against spectra": "an error in a change of 0.23 eV, against a bar of 0.40 and 0.20 for predicting no change, though it beat that against devices"}}, "limits": "This is an ideal, clean and static contact to an undoped sheet, unlike a metal that is evaporated straight onto one. The free sheet's edges are moved rigidly, which leaves out the contact's screening of the gap and the mixing of their states. Barriers read from transistors can be far lower. Only pure Fe, Co and Ni have spin, and no charge density wave is looked for, though a contact's free top layer can relax into one. The sheet can shift one thin slab's work function by up to about 0.3 eV.", "caution": "Some of these results are doubtful; see the notes after them.", "definitions": "The electron barrier is the sheet's conduction edge less the Fermi level, and the hole barrier the Fermi level less its valence edge. The spacing is between the two facing planes of atoms. The work of separation parts the two without letting either relax.", "free_sheet": {"structure": "black phosphorus", "lattice_A": [3.287, 4.587], "ionisation_energy_eV": 5.432, "electron_affinity_eV": 3.915}, "values": {"electron_barrier_eV": 0.372, "hole_barrier_eV": 1.145, "work_function_of_slab_underside_eV": 5.607, "vacuum_level_change_on_adding_sheet_eV": -1.265, "rigid_work_of_separation_J_per_m2": 3.506, "spacing_between_outer_planes_A": 2.017}, "cells": [{"contact_thickness": "4 planes", "contact_strains": [0.0037, -0.0165], "area_A2": 75.37, "weight": 0.5, "values": {"electron_barrier_eV": 0.377, "hole_barrier_eV": 1.14, "work_function_of_slab_underside_eV": 5.588, "vacuum_level_change_on_adding_sheet_eV": -1.236, "rigid_work_of_separation_J_per_m2": 3.435, "spacing_between_outer_planes_A": 2.018}, "largest_force_eV_per_A": 0.011, "structure_from_learned_potential": {"cell_A": [[-6.573, 4.587, 0.0], [-3.287, -9.173, 0.0], [0.0, 0.0, 25.099]], "symbols": ["P", "P", "P", "P", "P", "P", "P", "P", "P", "P", "P", "P", "P", "P", "P", "P", "P", "P", "P", "P", "Ir", "Ir", "Ir", "Ir", "Ir", "Ir", "Ir", "Ir", "Ir", "Ir", "Ir", "Ir", "Ir", "Ir", "Ir", "Ir", "Ir", "Ir", "Ir", "Ir", "Ir", "Ir", "Ir", "Ir", "Ir", "Ir", "Ir", "Ir", "Ir", "Ir", "Ir", "Ir", "Ir", "Ir", "Ir", "Ir", "Ir", "Ir", "Ir", "Ir", "Ir", "Ir", "Ir", "Ir", "Ir", "Ir", "Ir", "Ir"], "positions_A": [[-12.952, -10.672, 17.948], [-11.242, -9.273, 18.099], [-11.162, -8.618, 15.982], [-12.762, -7.083, 15.732], [-12.814, -6.179, 17.89], [-11.277, -4.672, 17.631], [-11.104, -4.239, 15.415], [-12.989, -1.881, 15.396], [-9.535, -10.671, 18.087], [-7.836, -9.257, 17.947], [-7.779, -8.307, 15.905], [-9.592, -7.134, 15.88], [-9.595, -6.068, 17.851], [-7.9, -4.677, 17.845], [-7.921, -3.605, 15.874], [-9.729, -2.42, 15.892], [-6.219, -6.076, 17.627], [-4.681, -4.57, 17.89], [-4.755, -3.675, 15.737], [-6.342, -2.128, 15.953], [0.003, -0.056, 13.566], [-2.208, 1.506, 13.652], [-2.486, -1.193, 13.973], [-2.701, -3.845, 13.539], [-2.99, -6.47, 13.665], [-4.398, 3.066, 13.561], [-4.667, 0.322, 13.677], [-4.959, -2.301, 13.547], [-5.177, -4.96, 13.957], [-6.812, 1.91, 13.618], [-7.12, -0.774, 14.274], [-7.444, -3.47, 13.608], [-8.308, -4.714, 11.369], [-3.926, -7.772, 11.369], [-0.913, -1.274, 11.369], [-7.76, 0.637, 11.369], [-8.034, -2.038, 11.369], [-6.117, -6.243, 11.369], [-3.104, 0.255, 11.369], [-3.378, -2.421, 11.369], [-3.652, -5.096, 11.369], [-5.295, 1.784, 11.369], [-5.569, -0.892, 11.369], [-5.843, -3.567, 11.369], [-6.756, -4.841, 9.176], [-8.947, -3.312, 9.176], [-5.934, 3.185, 9.176], [-6.208, 0.51, 9.176], [-6.482, -2.166, 9.176], [-4.565, -6.37, 9.176], [-1.552, 0.127, 9.176], [-1.826, -2.548, 9.176], [-2.1, -5.224, 9.176], [-3.743, 1.656, 9.176], [-4.017, -1.019, 9.176], [-4.291, -3.695, 9.176], [-5.204, -4.969, 7.0], [-7.395, -3.44, 7.0], [-7.669, -6.115, 7.0], [-4.656, 0.382, 7.0], [-4.93, -2.293, 7.0], [-3.013, -6.498, 7.0], [-3.287, -9.173, 7.0], [-6.847, 1.911, 7.0], [-7.121, -0.764, 7.0], [-5.478, -7.644, 7.0], [-2.465, -1.147, 7.0], [-2.739, -3.822, 7.0]]}, "structure_after_dft": {"cell_A": [[-6.573, 4.587, 0.0], [-3.287, -9.173, 0.0], [0.0, 0.0, 25.099]], "symbols": ["P", "P", "P", "P", "P", "P", "P", "P", "P", "P", "P", "P", "P", "P", "P", "P", "P", "P", "P", "P", "Ir", "Ir", "Ir", "Ir", "Ir", "Ir", "Ir", "Ir", "Ir", "Ir", "Ir", "Ir", "Ir", "Ir", "Ir", "Ir", "Ir", "Ir", "Ir", "Ir", "Ir", "Ir", "Ir", "Ir", "Ir", "Ir", "Ir", "Ir", "Ir", "Ir", "Ir", "Ir", "Ir", "Ir", "Ir", "Ir", "Ir", "Ir", "Ir", "Ir", "Ir", "Ir", "Ir", "Ir", "Ir", "Ir", "Ir", "Ir"], "positions_A": [[-12.914, -10.775, 17.928], [-11.281, -9.308, 17.821], [-11.282, -8.635, 15.672], [-12.822, -7.029, 15.832], [-12.888, -6.09, 17.947], [-11.302, -4.632, 17.657], [-11.094, -4.246, 15.428], [-13.033, -1.919, 15.428], [-9.554, -10.647, 17.809], [-7.922, -9.176, 17.928], [-7.825, -8.292, 15.879], [-9.667, -7.2, 15.857], [-9.64, -6.072, 17.772], [-7.907, -4.686, 17.772], [-7.876, -3.565, 15.848], [-9.718, -2.468, 15.864], [-6.25, -6.132, 17.661], [-4.657, -4.683, 17.953], [-4.733, -3.749, 15.848], [-6.261, -2.123, 15.656], [-0.004, -0.043, 13.566], [-2.211, 1.502, 13.698], [-2.506, -1.194, 14.011], [-2.727, -3.853, 13.605], [-3.016, -6.494, 13.647], [-4.407, 3.051, 13.566], [-4.658, 0.338, 13.656], [-4.972, -2.305, 13.618], [-5.188, -4.979, 14.011], [-6.824, 1.923, 13.61], [-7.132, -0.78, 13.978], [-7.44, -3.503, 13.595], [-8.308, -4.714, 11.398], [-3.926, -7.772, 11.398], [-0.913, -1.274, 11.398], [-7.76, 0.637, 11.398], [-8.034, -2.038, 11.398], [-6.117, -6.243, 11.398], [-3.104, 0.255, 11.398], [-3.378, -2.421, 11.398], [-3.652, -5.096, 11.398], [-5.295, 1.784, 11.398], [-5.569, -0.892, 11.398], [-5.843, -3.567, 11.398], [-6.756, -4.841, 9.207], [-8.947, -3.312, 9.207], [-5.934, 3.185, 9.207], [-6.208, 0.51, 9.207], [-6.482, -2.166, 9.207], [-4.565, -6.37, 9.207], [-1.552, 0.127, 9.207], [-1.826, -2.548, 9.207], [-2.1, -5.224, 9.207], [-3.743, 1.656, 9.207], [-4.017, -1.019, 9.207], [-4.291, -3.695, 9.207], [-5.204, -4.969, 7.032], [-7.395, -3.44, 7.032], [-7.669, -6.115, 7.032], [-4.656, 0.382, 7.032], [-4.93, -2.293, 7.032], [-3.013, -6.498, 7.032], [-3.287, -9.173, 7.032], [-6.847, 1.911, 7.032], [-7.121, -0.764, 7.032], [-5.478, -7.644, 7.032], [-2.465, -1.147, 7.032], [-2.739, -3.822, 7.032]]}}, {"contact_thickness": "5 planes", "contact_strains": [0.0037, -0.0165], "area_A2": 75.37, "weight": 0.5, "values": {"electron_barrier_eV": 0.367, "hole_barrier_eV": 1.15, "work_function_of_slab_underside_eV": 5.626, "vacuum_level_change_on_adding_sheet_eV": -1.293, "rigid_work_of_separation_J_per_m2": 3.576, "spacing_between_outer_planes_A": 2.016}, "largest_force_eV_per_A": 0.025, "structure_from_learned_potential": {"cell_A": [[-6.573, 4.587, 0.0], [-3.287, -9.173, 0.0], [0.0, 0.0, 27.334]], "symbols": ["P", "P", "P", "P", "P", "P", "P", "P", "P", "P", "P", "P", "P", "P", "P", "P", "P", "P", "P", "P", "Ir", "Ir", "Ir", "Ir", "Ir", "Ir", "Ir", "Ir", "Ir", "Ir", "Ir", "Ir", "Ir", "Ir", "Ir", "Ir", "Ir", "Ir", "Ir", "Ir", "Ir", "Ir", "Ir", "Ir", "Ir", "Ir", "Ir", "Ir", "Ir", "Ir", "Ir", "Ir", "Ir", "Ir", "Ir", "Ir", "Ir", "Ir", "Ir", "Ir", "Ir", "Ir", "Ir", "Ir", "Ir", "Ir", "Ir", "Ir", "Ir", "Ir", "Ir", "Ir", "Ir", "Ir", "Ir", "Ir", "Ir", "Ir", "Ir", "Ir"], "positions_A": [[-10.212, -6.85, 20.187], [-8.502, -5.451, 20.334], [-8.426, -4.797, 18.217], [-10.024, -3.259, 17.973], [-10.075, -2.356, 20.131], [-8.538, -0.849, 19.87], [-8.364, -0.416, 17.654], [-10.252, 1.94, 17.636], [-6.795, -6.848, 20.323], [-5.097, -5.434, 20.187], [-5.042, -4.485, 18.144], [-6.856, -3.314, 18.115], [-6.857, -2.246, 20.085], [-5.16, -0.856, 20.081], [-5.179, 0.218, 18.111], [-6.988, 1.402, 18.131], [-3.48, -2.255, 19.866], [-1.942, -0.748, 20.129], [-2.015, 0.146, 17.976], [-3.6, 1.695, 18.189], [0.039, -0.023, 15.776], [-2.22, 1.52, 15.783], [-2.437, -1.137, 16.196], [-2.756, -3.844, 15.894], [-3.034, -6.546, 16.212], [-4.379, 3.048, 16.508], [-4.706, 0.352, 15.846], [-4.944, -2.286, 15.8], [-5.214, -5.03, 15.918], [-6.824, 1.939, 15.904], [-7.118, -0.82, 15.804], [-7.358, -3.44, 15.855], [-8.308, -4.714, 13.62], [-3.926, -7.772, 13.62], [-0.913, -1.274, 13.62], [-7.76, 0.637, 13.62], [-8.034, -2.038, 13.62], [-6.117, -6.243, 13.62], [-3.104, 0.255, 13.62], [-3.378, -2.421, 13.62], [-3.652, -5.096, 13.62], [-5.295, 1.784, 13.62], [-5.569, -0.892, 13.62], [-5.843, -3.567, 13.62], [-6.756, -4.841, 11.39], [-8.947, -3.312, 11.39], [-5.934, 3.185, 11.39], [-6.208, 0.51, 11.39], [-6.482, -2.166, 11.39], [-4.565, -6.37, 11.39], [-1.552, 0.127, 11.39], [-1.826, -2.548, 11.39], [-2.1, -5.224, 11.39], [-3.743, 1.656, 11.39], [-4.017, -1.019, 11.39], [-4.291, -3.695, 11.39], [-5.204, -4.969, 9.179], [-7.395, -3.44, 9.179], [-7.669, -6.115, 9.179], [-4.656, 0.382, 9.179], [-4.93, -2.293, 9.179], [-3.013, -6.498, 9.179], [-3.287, -9.173, 9.179], [-6.847, 1.911, 9.179], [-7.121, -0.764, 9.179], [-5.478, -7.644, 9.179], [-2.465, -1.147, 9.179], [-2.739, -3.822, 9.179], [-3.652, -5.096, 7.0], [-5.843, -3.567, 7.0], [-6.117, -6.243, 7.0], [-3.104, 0.255, 7.0], [-3.378, -2.421, 7.0], [-8.034, -2.038, 7.0], [-8.308, -4.714, 7.0], [-5.295, 1.784, 7.0], [-5.569, -0.892, 7.0], [-3.926, -7.772, 7.0], [-0.913, -1.274, 7.0], [-7.76, 0.637, 7.0]]}, "structure_after_dft": {"cell_A": [[-6.573, 4.587, 0.0], [-3.287, -9.173, 0.0], [0.0, 0.0, 27.334]], "symbols": ["P", "P", "P", "P", "P", "P", "P", "P", "P", "P", "P", "P", "P", "P", "P", "P", "P", "P", "P", "P", "Ir", "Ir", "Ir", "Ir", "Ir", "Ir", "Ir", "Ir", "Ir", "Ir", "Ir", "Ir", "Ir", "Ir", "Ir", "Ir", "Ir", "Ir", "Ir", "Ir", "Ir", "Ir", "Ir", "Ir", "Ir", "Ir", "Ir", "Ir", "Ir", "Ir", "Ir", "Ir", "Ir", "Ir", "Ir", "Ir", "Ir", "Ir", "Ir", "Ir", "Ir", "Ir", "Ir", "Ir", "Ir", "Ir", "Ir", "Ir", "Ir", "Ir", "Ir", "Ir", "Ir", "Ir", "Ir", "Ir", "Ir", "Ir", "Ir", "Ir"], "positions_A": [[-10.181, -6.95, 20.157], [-8.551, -5.48, 20.042], [-8.555, -4.812, 17.894], [-10.092, -3.199, 18.069], [-10.163, -2.258, 20.174], [-8.574, -0.804, 19.882], [-8.358, -0.427, 17.654], [-10.295, 1.91, 17.656], [-6.826, -6.822, 20.035], [-5.198, -5.346, 20.157], [-5.092, -4.466, 18.111], [-6.938, -3.381, 18.085], [-6.915, -2.249, 19.996], [-5.178, -0.865, 19.993], [-5.141, 0.266, 18.079], [-6.986, 1.357, 18.097], [-3.518, -2.307, 19.886], [-1.924, -0.858, 20.18], [-1.998, 0.081, 18.081], [-3.522, 1.699, 17.884], [0.017, -0.033, 15.845], [-2.23, 1.523, 15.848], [-2.447, -1.149, 16.238], [-2.756, -3.842, 15.934], [-3.058, -6.547, 16.239], [-4.386, 3.044, 16.201], [-4.702, 0.324, 15.833], [-4.952, -2.297, 15.797], [-5.206, -5.006, 15.886], [-6.848, 1.917, 15.881], [-7.126, -0.805, 15.796], [-7.372, -3.427, 15.842], [-8.308, -4.714, 13.632], [-3.926, -7.772, 13.632], [-0.913, -1.274, 13.632], [-7.76, 0.637, 13.632], [-8.034, -2.038, 13.632], [-6.117, -6.243, 13.632], [-3.104, 0.255, 13.632], [-3.378, -2.421, 13.632], [-3.652, -5.096, 13.632], [-5.295, 1.784, 13.632], [-5.569, -0.892, 13.632], [-5.843, -3.567, 13.632], [-6.756, -4.841, 11.422], [-8.947, -3.312, 11.422], [-5.934, 3.185, 11.422], [-6.208, 0.51, 11.422], [-6.482, -2.166, 11.422], [-4.565, -6.37, 11.422], [-1.552, 0.127, 11.422], [-1.826, -2.548, 11.422], [-2.1, -5.224, 11.422], [-3.743, 1.656, 11.422], [-4.017, -1.019, 11.422], [-4.291, -3.695, 11.422], [-5.204, -4.969, 9.214], [-7.395, -3.44, 9.214], [-7.669, -6.115, 9.214], [-4.656, 0.382, 9.214], [-4.93, -2.293, 9.214], [-3.013, -6.498, 9.214], [-3.287, -9.173, 9.214], [-6.847, 1.911, 9.214], [-7.121, -0.764, 9.214], [-5.478, -7.644, 9.214], [-2.465, -1.147, 9.214], [-2.739, -3.822, 9.214], [-3.652, -5.096, 7.036], [-5.843, -3.567, 7.036], [-6.117, -6.243, 7.036], [-3.104, 0.255, 7.036], [-3.378, -2.421, 7.036], [-8.034, -2.038, 7.036], [-8.308, -4.714, 7.036], [-5.295, 1.784, 7.036], [-5.569, -0.892, 7.036], [-3.926, -7.772, 7.036], [-0.913, -1.274, 7.036], [-7.76, 0.637, 7.036]]}}], "notes_on_the_results": {"notes": ["a bond in the sheet has changed by over 10%, so the barriers only say where the free sheet's edges would lie"]}, "run_times": ["starting structure from the learned potential PET-MAD, 2 runs (68 to 80 atoms): 85 to 86 s each on 16 vCPUs (AMD EPYC).", "r²SCAN+rVV10 relaxation in our DFT code, 2 runs (68 to 80 atoms): 509 to 745 s each on 16 vCPUs (AMD EPYC).", "r²SCAN+rVV10 single point in our DFT code, 2 runs (68 to 80 atoms): 132 to 220 s each on 60 vCPUs (AMD EPYC).", "r²SCAN+rVV10 single points on the whole and its two parts in our DFT code, 2 runs (68 to 80 atoms): 220 to 291 s each on 16 vCPUs (AMD EPYC)."]}